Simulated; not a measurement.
{"formula": "Sr3Sn2S7", "space_group": "Pbam", "property": "band gap", "method": {"name": "HSE06, without phonons or spin–orbit coupling, but for the values that name the coupling", "program": "dft", "known_error": "In our tests on 150 semiconductors to which it gave 1 to 4 eV, HSE06 missed the measured gap by 0.3 eV on average, and was up to about 1 eV too narrow in ionic ones."}, "notes": ["The change that spin–orbit coupling makes to the gap is from HSE06 made self-consistent with it.", "Coordinates of k are in the reciprocal axes of the conventional cell."], "values": {"band_gap_eV": 1.21, "gap_type": "indirect", "valence_top_at": "zone-boundary point k = (0.5, 0.5, 0.5)", "conduction_bottom_at": "Γ", "least_direct_gap_eV": 1.34, "least_direct_gap_at": "Γ", "band_gap_with_spin_orbit_eV": 1.21, "least_direct_gap_with_spin_orbit_eV": 1.34}, "structure": {"cell": {"a": 11.525, "b": 12.855, "c": 4.008}, "sites": [["Sr", "2a", 0, 0, 0], ["Sr", "4g", 0.1151, 0.3482, 0], ["Sn", "4h", 0.2166, 0.6034, 0.5], ["S", "2d", 0, 0.5, 0.5], ["S", "4g", 0.1485, 0.7007, 0], ["S", "4h", 0.0843, 0.1752, 0.5], ["S", "4h", 0.2041, 0.9309, 0.5]], "relaxed_in": "r²SCAN", "starting_structure": "a calculated one from the Materials Project"}, "ground_state": {"method": "r²SCAN", "program": "dft", "energy_above_hull_meV_per_atom": 19, "band_gap_eV": 0.76, "band_gap_with_spin_orbit_eV": 0.76, "magnetic_order": "none"}, "run_times": {"this_property": ["HSE06 single point (24 atoms, 32 k-points): 35 s on 32 vCPUs (AMD EPYC).", "HSE06 single point (24 atoms, 6 k-points): 17 s on 16 vCPUs (AMD EPYC).", "HSE06+SOC single point (24 atoms, 6 k-points): 81 s on 16 vCPUs (AMD EPYC).", "Together these used 45 vCPU-minutes."]}}